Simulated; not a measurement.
{"formula": "Cu2ZnSi0.375Ge0.625S4", "space_group": "Pmn2_1", "property": "random alloy", "of": {"alloy": "Cu2ZnSi1-xGexS4", "x": 0.625}, "method": {"name": "r²SCAN on a special quasirandom cell of 128 atoms, at 0 K and without the entropy of mixing; the gap is HSE06's without spin–orbit coupling, self-consistent on one k-point, plus what a dense mesh adds in the end members, and with degenerate band edges averaged", "program": "The DFT code, and icet 4.0 for the arrangement", "known_error": "In our tests on 80 compounds of Cu or Ag, HSE06 missed the measured gap by 0.35 eV on average, and was usually too narrow; in 15 alloys, mostly of tetrahedral semiconductors, its bowing was 0.2 eV off on average."}, "notes": ["A point with no name holds a band edge of an end member, and in the alloy may lie on a valley's slope.", "In our tests two codes' mixing energies differed by up to 1.3 meV per atom, which here would be 0.04 eV in the interaction parameter.", "The distances are means over each shared site's 4 nearest atoms.", "Coordinates of k are in the reciprocal axes of the conventional cell."], "values": {"band_gap_eV": 2.01, "band_gap_with_spin_orbit_eV": 2.01, "gap_type": "direct", "valence_top_at": "Γ", "conduction_bottom_at": "Γ", "gaps_to_the_conduction_edge_at_other_points_eV": {"near k = (0, 0, 0.4)": 2.3, "near k = (0, 0.5, 0.34)": 2.42}, "bowing_at_this_x_eV": 0.43, "end_members_gaps_in_this_structure_eV": {"Cu2ZnSiS4": 2.67, "Cu2ZnGeS4": 1.78}, "mixing_energy_meV_per_atom": 0.8, "interaction_parameter_eV_per_shared_site": 0.028, "formation_energy_eV_per_atom": -0.603, "density_g_per_cm3": 4.27, "volume_Å3_per_atom": 18.3, "volume_above_vegards_law_percent": 0.0, "mean_nearest_neighbour_distances_Å": {"Si–S": 2.15, "Ge–S": 2.25}}, "structure": {"cell": {"a": 7.377, "b": 6.454, "c": 6.15}, "sites": [["Cu", "4b", 0.2489, 0.1706, 0], ["Zn", "2a", 0, 0.3454, 0.4914], [{"Si": 0.375, "Ge": 0.625}, "2a", 0, 0.6681, 0.9912], ["S", "2a", 0, 0.3462, 0.8726], ["S", "2a", 0, 0.679, 0.3506], ["S", "4b", 0.2414, 0.8363, 0.8694]], "relaxed_in": "r²SCAN", "starting_structure": "one between the relaxed Cu2ZnSiS4 and Cu2ZnGeS4, both begun in the structure of Cu2ZnSiS4, which is a measured one from the Crystallography Open Database"}, "ground_state": {"method": "r²SCAN", "program": "dft", "energy_above_hull_meV_per_atom": 5}, "notes_on_the_results": {"notes": ["Among measured and predicted phases the hull is of Cu2ZnGeS4 (I-4) and Cu2ZnSiS4 (Pc), and lies 4 meV per atom below the end members in this structure, from which the mixing energy is taken.", "The structure is the supercell's average, in Cu2ZnSiS4's symmetry, and the atoms lie up to 0.07 Å from its sites. A learned potential took the relaxation's first steps, and DFT finished it.", "The formation energy is relative to fcc Cu, hcp Zn, diamond Ge, diamond Si and orthorhombic S₈."]}, "run_times": {"this_property": ["r²SCAN single point, 2 runs (16 atoms): 17 s (150 k-points) and 30 s (36 k-points, spin-polarised) on 4 vCPUs (AMD EPYC).", "r²SCAN relaxation (16 atoms, 36 k-points, 4 steps): 11 s on 4 vCPUs (AMD EPYC).", "r²SCAN single point with band energies (16 atoms, 36 k-points, bands at 72 k-points): 8 s on 16 vCPUs (AMD EPYC).", "r²SCAN single point with band energies (16 atoms, 36 k-points, bands at 4 k-points): 16 s on 4 vCPUs (AMD EPYC).", "The learned potential PET-MAD, first guess at the structure, which DFT may not use (16 atoms): 13 s on 4 vCPUs (AMD EPYC).", "r²SCAN single point, 5 runs (16 atoms): from 23 s (64 k-points) to 36 s (192 k-points) on 4 vCPUs (AMD EPYC), summing to 2.3 min.", "r²SCAN relaxation, 2 runs: 15 s (16 atoms, 72 k-points, 5 steps) and 2.5 min (128 atoms, 2×2×2 k-mesh, 4 steps) on 16 vCPUs (AMD EPYC).", "r²SCAN single point with band energies, 2 runs: 25 s (16 atoms, 96 k-points, bands at 95 k-points) and 52 s (128 atoms, 1 k-point, bands at 3 k-points) on 16 vCPUs (AMD EPYC).", "r²SCAN single point with band energies, 3 runs (16 atoms): from 9 s (8 k-points, bands at 3 k-points) to 22 s (96 k-points, bands at 4 k-points) on 4 vCPUs (AMD EPYC), summing to 41 s.", "The learned potential PET-MAD, relaxations of the shaken end members, with the choice of their supercell (128 atoms): 53 s on 4 vCPUs (AMD EPYC).", "HSE06 single point with band energies, 4 runs (16 atoms, bands at 3 k-points): from 32 s (8 k-points) to 40 s (36 k-points) on 16 vCPUs, summing to 2.5 min.", "icet and the learned potential PET-MAD, search for a special quasirandom structure, and its relaxation to start DFT from (128 atoms): 44 s on 4 vCPUs (AMD EPYC).", "r²SCAN+SOC single point with band energies, 2 runs (16 atoms, 8 k-points, bands at 3 k-points): 31 to 34 s each on 4 vCPUs (AMD EPYC).", "HSE06 single point with unfolded bands (128 atoms, 1 k-point, bands at 3 k-points): 46 min on 32 vCPUs (AMD EPYC).", "Together these used 27 vCPU-hours.", "Its runs, timed or not, include those on its pure end members."]}}